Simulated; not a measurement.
{"formula": "Nb3Co4Ga2", "space_group": "P-3m1", "property": "relaxed structure and formation energy", "method": {"name": "r²SCAN", "program": "dft", "known_error": "On magnetic metals in our tests, it missed measured formation enthalpies by 0.08 eV per atom and volumes by 2% on average. Its competing phases and elements may have used any of our builds. Put on one zero, their energies agreed within 0.13 meV per atom in nine of ten, but about one magnetic run in fifty ended in another state."}, "notes": ["A learned potential took the relaxation's first steps, and DFT finished it. No distortion of lower symmetry was looked for, except any that an order of spins or orbitals brings, so the crystal may be unstable against one.", "The hull is built from a list of measured and predicted phases of these elements, in the same method. Most of those were relaxed by a learned potential and then loosely by DFT, which in a few left the potential's cell as it was.", "In our tests the cohesive energies of 22 transition metals missed by 0.4 eV per atom on average, and a compound carries its elements' errors in proportion.", "The states at the Fermi level are averaged over about 0.1 eV.", "A label such as Nb1 counts that element's sites, in the structure's order.", "The formation energy is relative to bcc Nb, ferromagnetic fcc Co (lower in r²SCAN than its usual form) and α-Ga.", "Our list of phases has no other structure of this formula, so none was compared.", "r²SCAN puts the magnetic metals Cr, Fe and Co too low in energy beside many of their compounds, so one that has been made can seem unstable, most of all where that element is among its competing phases. In our tests, the formation energies of CoSb, Co₂P, Zr₂Co, HfCo₂, FeGe, FeSi and Cr₃Si lay about 0.1 to 0.2 eV per atom above measured ones, but those of Pt's alloys with Cr or Fe (CrPt₃, FePt, FePt₃ and Fe₃Pt) lay about as far below.", "r²SCAN can give a metal moments that are too large, or that the real one lacks, and can choose the wrong order."], "structure": {"cell": {"a": 4.235, "c": 7.928}, "sites": [["Nb", "1a", 0, 0, 0], ["Nb", "2d", "1/3", "2/3", 0.4202], ["Co", "2c", 0, 0, 0.3331], ["Co", "2d", "1/3", "2/3", 0.1007], ["Ga", "2d", "1/3", "2/3", 0.7825]], "relaxed_in": "r²SCAN", "before_relaxation": {"source": "a calculated one from the Alexandria database", "space_group": "P-3m1", "cell": {"a": 4.243, "c": 7.992}, "sites": [["Nb", "1a", 0, 0, 0], ["Nb", "2d", "1/3", "2/3", 0.4224], ["Co", "2c", 0, 0, 0.332], ["Co", "2d", "1/3", "2/3", 0.0979], ["Ga", "2d", "1/3", "2/3", 0.7837]]}}, "values": {"formation_energy_eV_per_atom": -0.222, "energy_above_hull_meV_per_atom": 96, "cohesive_energy_eV_per_atom": 5.1, "band_gap_eV": 0.0, "states_at_fermi_level_per_eV_per_atom": 0.41, "unenhanced_sommerfeld_coefficient_mJ_per_K2_per_mol_of_atoms": 0.97, "density_g_per_cm3": 8.82, "volume_Å3_per_atom": 13.69, "magnetic_order": "ferromagnetic", "kind_of_order_is_decided_in_this_method": true, "net_moment_μB_per_formula_unit": 4.96, "dimensions_of_bonding": 3, "is_polar": false, "nearest_neighbours_Å": {"Co–Ga": 2.52, "Nb–Co": 2.53}, "neighbours": {"Nb1": "8 Co (6 at 2.57 and 2 at 2.64 Å) and 6 Ga at 2.99 Å", "Nb2": "7 Co (1 at 2.53, 3 at 2.54 and 3 at 3.13 Å), 3 Nb at 2.75 Å and 4 Ga (1 at 2.87 and 3 at 2.93 Å)", "Co1": "7 Nb (3 at 2.54, 1 at 2.64 and 3 at 3.13 Å), 3 Ga at 2.61 Å and 1 Co at 2.65 Å [3 more Co at 3.06 Å]", "Co2": "4 Ga (1 at 2.52 and 3 at 2.62 Å), 4 Nb (1 at 2.53 and 3 at 2.57 Å) and 3 Co at 2.92 Å", "Ga": "7 Co (1 at 2.52, 3 at 2.61 and 3 at 2.62 Å) and 7 Nb (1 at 2.87, 3 at 2.93 and 3 at 2.99 Å)"}, "lowest_mixture_of_other_formulas": [{"formula": "Co2NbGa", "space_group": "Fm-3m", "share_of_atoms": 0.711, "formation_energy_eV_per_atom": -0.344, "structure_is_from": "the Materials Project"}, {"formula": "NbCo", "space_group": "Pm-3m", "share_of_atoms": 0.178, "formation_energy_eV_per_atom": -0.127, "structure_is_from": "the Materials Project"}, {"formula": "Nb3Ga2", "space_group": "P4/mbm", "share_of_atoms": 0.111, "formation_energy_eV_per_atom": -0.449, "structure_is_from": "the Materials Project"}], "energy_above_that_mixture_meV_per_atom": 96}, "run_times": {"relaxation_and_ground_state": ["The learned potential PET-OMat, first guess at the structure, which DFT may not use (9 atoms): 8 s on 4 vCPUs (Intel Xeon).", "r²SCAN single point, 9 runs (9 atoms): from 10 s (108 k-points, spin-polarised) to 63 s (405 k-points, spin-polarised, light settings) on 4 vCPUs (AMD EPYC), summing to 3.4 min.", "r²SCAN single point, 16 runs (spin-polarised): from 7 s (18 atoms, 225 k-points, light settings) to 69 s (18 atoms, 250 k-points, light settings) on 16 vCPUs, summing to 6.4 min.", "r²SCAN relaxation, 3 runs (spin-polarised): from 12 s (9 atoms, 375 k-points, 6 steps) to 89 s (18 atoms, 168 k-points, 6 steps) on 16 vCPUs, summing to 1.9 min.", "r²SCAN single point with band energies (9 atoms, 900 k-points, bands at 202 k-points, spin-polarised): 15 s on 16 vCPUs (AMD EPYC).", "Together these used 2.5 vCPU-hours."]}}